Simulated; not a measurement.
{"property": "core-level binding energies and their shifts (XPS)", "surface": "bare RuAl(110)", "species": "SiMe3Cl (chlorotrimethylsilane), adsorbed whole. Its Cl is bonded to 1 Ru of the surface.", "structure_from": "r²SCAN+rVV10 in our DFT code relaxed it, after a search with a learned potential. It's the lowest structure found in which the adsorbate stays whole, but the search also met a lower product of a reaction. In that functional it lies at -0.89 eV from the clean slab and the free adsorbate.", "series": ["Core levels after adsorption of trimethylsilyl compounds, Me3SiX, on bare RuAl(110), changing the group X", "Core levels after adsorption of the methylchlorosilanes on bare RuAl(110), changing the number of Cl", "Core levels after adsorption of SiMe3Cl on bare silicides and aluminides, changing the compound"], "slab": "The slab was cut from the bulk crystal, with 4 atomic layers. The lowest 2 are held at the bulk's places. Here its cell has 32 Ru, 32 Al, Si, 3 C, 9 H and Cl in all, on 1.00 nm², which makes 1.00 of the added species per nm².", "definition": "A binding energy is the energy that takes one electron out of that atom's core shell, with the other electrons relaxed and the nuclei held, as in the main line of an X-ray photoelectron spectrum (XPS). It counts from the Fermi level. For a shift from a gas, the clean face's work function is added. A shift is this line less the other, so that a positive one is a higher binding energy. Its initial-state part is the change in the depth of the shell's Kohn–Sham level without a hole, and its final-state part is the rest, which is negative where the hole is better screened. Satellites, multiplets and vibrations are left out.", "method": "Plane-wave PAW DFT in VASP 6.6.1, in r²SCAN, RPBE and PBEsol, all on that one structure, with a cutoff of 450 eV, real-space projectors, Gaussian smearing of 0.15 eV, a Γ-centred 3×3 mesh, and the Coulomb kernel cut off across the vacuum. The PAW files are Ru, Al_GW, Si_GW, C, H and Cl_GW. Each energy is the difference of two self-consistent total energies, with and without the hole (ΔSCF). The hole is spherical and has no spin, and the rest of the core is frozen. The runs have no spin. The electron goes to the Fermi level. Our own classical correction, for a charge and its mirror image with the calculated dipole, takes out the repulsion of the hole's periodic images. Charges are Bader's, from critic2, and count the hole's own. They're only a rough guide to a shift, since a hole makes its atom's basin swell, and the border between two atoms of one element moves easily. So a species' gain of Bader electrons overstates what the hole draws from the slab, most of all where its atom is bonded to the surface. A bond here is a distance within about 0.4 Å of the sum of two covalent radii.", "scale": "The calculation gives only differences, so each functional is made to match one measured line of each element, which no shift depends on: Si 2p3/2 at 107.1 eV in SiH4 gas (our estimate from the 107.3 eV that Ozaki et al., 2016 give for Si 2p, which we take for the doublet's centre); Cl 2p3/2 at 207.39 eV in HCl gas (as given by Beach, 1985); C 1s at 290.84 eV in CH4 gas (as given by Wang and Chong, 2025); Ru 3d5/2 at 280 eV from the Fermi level in ruthenium (as given by the X-Ray Data Booklet); Al 2p3/2 at 72.7 eV from the Fermi level in aluminium (as given by Preobrajenski et al., 2021).", "known_errors": "Our lab check was on faces of metals, clean and with atoms or small molecules. r²SCAN missed 19 measured shifts of the substrate's own top atoms by 0.07 eV on average, or 20% of their mean size (RPBE by 0.06 eV and PBEsol by 0.06 eV), and by 0.1 at most, and had the right sign in 15 of the 15 of 0.2 eV or more. It missed 34 binding energies by 0.20 eV on average, or 0.05% (RPBE by 0.26 eV and PBEsol by 0.27 eV), and by 0.7 at most. In a change of those from one species or surface to another it missed by 0.29 eV, or 23% of the changes' mean size. That met our own marks. It had no case like this one, with such a species on this sort of substrate, so these values' errors may be larger. The scale of Ru and Al is set in a metallic crystal, and carries over to other materials less well. On such scales r²SCAN's binding energies of gases were off from measurements by -0.1 to +0.1 eV for Sn, -1.2 to -0.3 eV for Ti, -1.1 to -0.3 eV for Cr, +0.3 to +0.4 eV for Fe and +0.2 to +0.9 eV for Co (at most 0.3%), and no other element was tested. A distance between such a line and another element's has that error too, and shifts between like compounds should be surer. On the molecules by which we chose the PAW files, r²SCAN's shifts differed on average from those of all-electron PySCF, whose whole core relaxes, by 0.18 eV for Si (7%; 6 molecules; 0.11 eV in the final-state part alone), 0.09 eV for Cl (3%; 7 molecules; 0.03 eV in the final-state part alone), 0.05 eV for C (1%; 10 molecules; 0.03 eV in the final-state part alone), 0.34 eV for Ru (5%; 3 molecules; 0.07 eV in the final-state part alone) and 0.15 eV for Al (6%; 6 molecules; 0.09 eV in the final-state part alone). In tests on Al, Cu or Ru, a line moved by 0.02 eV on average and 0.07 at most with the holes twice as far apart, at the same coverage (6 holes, in PBEsol); by 0.01 eV on average and 0.02 at most with a finer k-mesh (6 holes, in PBEsol); by 0.04 eV on average and 0.14 at most with a cutoff of 600 eV and exact projectors (6 holes, in r²SCAN). At the top of a tall species the holes' distance moved one by 0.11 eV. No thicker slab of a metal was tested. No shift of a surface species from a free molecule was checked against measurements, and such a one also has the error of the face's vacuum level. The lines are for this coverage, and include the field of the species in the other cells. In three PBEsol tests outside metals, a quarter of the coverage moved a line by 0.14 to 0.37 eV, or 14 to 27% of the species' change to the vacuum level. A line also depends on its structure: bonds 0.02 Å shorter moved one molecule's Hf 4f by 0.22 eV.", "substrate": {"about": "Its own lines are of a hole in a supercell of 128 atoms of the bulk crystal, at the slab's calculated lattice. The scales' crystals have lattices of their own, so even a pure metal's line can differ a little from the one that sets its scale.", "binding_energy_eV": {"Ru 3d5/2": {"r²SCAN": 278.67, "RPBE": 278.71, "PBEsol": 278.68}, "Al 2p3/2": {"r²SCAN": 71.62, "RPBE": 71.71, "PBEsol": 71.67}}, "clean_face's_work_function_eV": {"r²SCAN": 4.75, "RPBE": 4.58, "PBEsol": 4.8}, "work_function_with_the_species_in_r²SCAN_eV": 3.64}, "lines": [{"line": "Si 2p3/2", "atom": "Si1", "which_is": "Si in SiMe3Cl, bonded to 3 C and Cl", "atoms_like_it_with_itself": 1, "bond_lengths_ang": {"C": [1.85, 1.85, 1.86], "Cl": [2.12]}, "height_over_the_clean_face's_outermost_heavy_atom_ang": 3.9, "doubt": "With a hole in every cell the work function is under 2 eV, so the species probably draws too many electrons. In one such test, putting the holes twice as far apart cut those by 30%, and the line by 0.11 eV.", "binding_energy_eV": {"r²SCAN": 101.47, "RPBE": 101.38, "PBEsol": 101.34}, "shifts": [{"from": "free SiMe3Cl's Si bonded to 3 C and Cl", "eV": {"r²SCAN": -0.7, "RPBE": -0.85, "PBEsol": -0.76}, "initial-state_part_in_r²SCAN_eV": 1.19, "final-state_part_in_r²SCAN_eV": -1.89}], "in_r²SCAN": {"bader_charge_without_and_with_the_hole_e": [2.79, 1.82], "species'_gain_of_bader_electrons_with_the_hole": 0.5, "correction_for_the_hole's_images_already_included_eV": -0.12}}, {"line": "Cl 2p3/2", "atom": "Cl2", "which_is": "Cl in SiMe3Cl, bonded to Si, and to Ru of the surface", "atoms_like_it_with_itself": 1, "bond_lengths_ang": {"Si": [2.12], "surface Ru": [2.57]}, "height_over_the_clean_face's_outermost_heavy_atom_ang": 2.7, "binding_energy_eV": {"r²SCAN": 199.92, "RPBE": 199.91, "PBEsol": 199.88}, "shifts": [{"from": "free SiMe3Cl's Cl bonded to Si", "eV": {"r²SCAN": -0.66, "RPBE": -0.77, "PBEsol": -0.64}, "initial-state_part_in_r²SCAN_eV": 1.73, "final-state_part_in_r²SCAN_eV": -2.39}], "in_r²SCAN": {"bader_charge_without_and_with_the_hole_e": [-0.75, -0.13], "species'_gain_of_bader_electrons_with_the_hole": 0.36, "correction_for_the_hole's_images_already_included_eV": -0.07}}, {"line": "C 1s", "atom": "C3", "which_is": "C in SiMe3Cl, bonded to 3 H and Si", "atoms_like_it_with_itself": 3, "bond_lengths_ang": {"H": [1.09, 1.09, 1.09], "Si": [1.86]}, "height_over_the_clean_face's_outermost_heavy_atom_ang": 5.5, "doubt": "With a hole in every cell the work function is under 2 eV, so the species probably draws too many electrons. In one such test, putting the holes twice as far apart cut those by 30%, and the line by 0.11 eV. The hole draws much of an electron from the slab, although it lies over 4 Å above the surface. That state may be weak in a spectrum, whose main line would then lie higher.", "binding_energy_eV": {"r²SCAN": 285.43, "RPBE": 285.31, "PBEsol": 285.32}, "shifts": [{"from": "free SiMe3Cl's C bonded to 3 H and Si", "eV": {"r²SCAN": 0.02, "RPBE": -0.22, "PBEsol": -0.07}, "initial-state_part_in_r²SCAN_eV": 1.13, "final-state_part_in_r²SCAN_eV": -1.11}], "in_r²SCAN": {"bader_charge_without_and_with_the_hole_e": [-0.73, -1.42], "species'_gain_of_bader_electrons_with_the_hole": 0.56, "range_of_the_like_atoms'_initial-state_shifts_from_this_one_eV": [-0.16, 0.06], "correction_for_the_hole's_images_already_included_eV": -0.16}}, {"line": "Ru 3d5/2", "atom": "Ru4", "which_is": "surface Ru bonded to 6 Al and 4 Ru, and to Cl of the species", "atoms_like_it_with_itself": 1, "bond_lengths_ang": {"Al": [2.58, 2.58, 2.59, 2.59, 2.63, 2.64], "Ru": [2.98, 3.02, 3.04, 3.05], "species Cl": [2.57]}, "height_over_the_clean_face's_outermost_heavy_atom_ang": 0.1, "binding_energy_eV": {"r²SCAN": 278.71, "RPBE": 278.74, "PBEsol": 278.74}, "shifts": [{"from": "the substrate's own line", "eV": {"r²SCAN": 0.05, "RPBE": 0.03, "PBEsol": 0.06}, "initial-state_part_in_r²SCAN_eV": 0.17, "final-state_part_in_r²SCAN_eV": -0.12}], "in_r²SCAN": {"bader_charge_without_and_with_the_hole_e": [-1.59, -1.44], "correction_for_the_hole's_images_already_included_eV": 0.0}}], "agreement_of_the_functionals": {"shifts_whose_sign_they_agree_on": 2, "shifts_whose_sign_they_disagree_on": 0, "other_shifts_within_0.1_eV_of_zero_in_one_or_more": 2, "their_mean_span": "0.13 eV, or 38% of the shifts' mean size"}, "clean_face's_top_atoms'_binding_energies_in_r²SCAN_eV": ["Ru bonded to 6 Al and 4 Ru, 0.0 Å deep: 278.53", "Ru bonded to 8 Al and 6 Ru, 2.1 Å deep: 278.81"], "structure": {"about": "In Å, with z along the outward normal. The atoms with lines are numbered, and the rest of the species and the slab's nearest atoms follow.", "cell_ang": [[11.907, 0.0, 0.0], [-5.954, 8.42, 0.0], [0.0, 0.0, 23.0]], "atoms": ["Si1 0.00 0.00 0.00", "Cl2 -1.63 0.66 -1.19", "C3 -0.39 0.68 1.68", "Ru4 -1.41 0.61 -3.75", "C 0.00 -1.85 -0.03", "H 0.80 -2.23 0.62", "H -0.95 -2.25 0.34", "H 0.17 -2.25 -1.03", "H 0.39 0.39 2.40", "H -0.44 1.77 1.66", "H -1.34 0.31 2.05", "C 1.54 0.75 -0.70", "H 1.46 1.83 -0.82", "H 2.41 0.53 -0.07", "H 1.78 0.30 -1.69", "Ru 1.61 0.61 -3.84", "Al 0.10 -1.48 -3.90", "Al -2.89 -1.49 -3.88", "Al -2.88 2.73 -3.88", "Al 0.10 2.71 -3.88", "Al -2.86 0.62 -5.94", "Al 0.09 0.62 -5.92", "Ru -4.39 0.62 -3.88", "Ru -1.39 -1.48 -5.96", "Ru -1.39 2.71 -5.96", "Al 3.08 -1.50 -3.87", "Ru -4.37 4.83 -3.87", "Ru -1.39 -3.59 -3.87", "Al -2.87 -5.69 -3.87", "Ru -1.38 -7.80 -3.86"]}, "run_times": ["the ground state of a slab in VASP, in PBEsol and then RPBE and then r²SCAN (78 atoms): 1,086 s on 16 vCPUs (AMD EPYC).", "a core hole of a slab in VASP, in PBEsol and then RPBE and then r²SCAN, 4 runs (78 atoms): 738 to 1,739 s each on 16 vCPUs (AMD EPYC, Intel Xeon)."]}